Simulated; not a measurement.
{"formula": "Ca2Bi2O2S3", "space_group": "C2/m", "property": "band gap", "method": {"name": "HSE06, without phonons or spin–orbit coupling, but for the values that name the coupling", "program": "dft", "known_error": "In our tests on 56 compounds of Tl, Pb or Bi, HSE06 without spin–orbit coupling missed the measured gap by 0.5 eV on average, and was usually too wide."}, "notes": ["The change that spin–orbit coupling makes to the gap is from HSE06 made self-consistent with it.", "In our tests on 16 gaps under 4 eV, HSE06 with the coupling was 0.2 eV narrower than measured on average, and it can be 1 eV narrower in an ionic crystal.", "Coordinates of k are in the reciprocal axes of the conventional cell."], "structure": {"cell": {"a": 12.805, "b": 3.916, "c": 9.927, "beta": 127.9}, "sites": [["Ca", "4i", 0.1068, 0, 0.361], ["Bi", "4i", 0.292, 0, 0.8559], ["O", "4i", 0.2901, 0, 0.6406], ["S", "2a", 0, 0, 0], ["S", "4i", 0.3955, 0, 0.2637]], "relaxed_in": "r²SCAN", "starting_structure": "a calculated one, made by putting other elements into a structure from the Materials Project or the Crystallography Open Database and relaxing it with the learned potential PET-OMat"}, "values": {"band_gap_eV": 2.32, "gap_type": "direct", "valence_top_at": "zone-boundary point k = (1, 0, 0)", "conduction_bottom_at": "zone-boundary point k = (1, 0, 0)", "least_direct_gap_eV": 2.32, "band_gap_with_spin_orbit_eV": 1.82, "least_direct_gap_with_spin_orbit_eV": 1.82}, "ground_state": {"method": "r²SCAN", "program": "dft", "energy_above_hull_meV_per_atom": 13, "band_gap_eV": 2.02, "band_gap_with_spin_orbit_eV": 1.52, "magnetic_order": "none"}, "run_times": {"this_property": ["HSE06 single point with band energies (9 atoms, 60 k-points, bands at 5 k-points): 18 s on 16 vCPUs (AMD EPYC).", "HSE06 single point (9 atoms, 24 k-points): 8 s on 16 vCPUs (AMD EPYC).", "HSE06+SOC single point (9 atoms, 24 k-points): 44 s on 16 vCPUs (AMD EPYC).", "Together these used 19 vCPU-minutes."]}}